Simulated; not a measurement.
{"formula": "BaHgSnS4", "space_group": "Ama2", "property": "effective masses", "method": {"name": "r²SCAN+rVV10 without spin–orbit coupling or phonons, as the bare bands' conductivity masses, averaged over each edge's carriers at 300 K", "program": "The DFT code and BoltzTraP2 26.3.1", "known_error": "In our tests against HSE06 with spin–orbit coupling, r²SCAN's mean masses were 8% off for the electrons of 12 semiconductors and 13% off for the holes of nine, which were mostly too light."}, "notes": ["A carrier's mass is the harmonic mean over directions.", "The distance to the next band is the least at one k-point, among the states within 0.1 eV of the edge.", "Coordinates of k are in the reciprocal axes of the conventional cell.", "The remaining notes are on the crystal's structure and ground state.", "A measured crystal that otherwise matches it is reported with a distortion to a lower symmetry, which the calculated one lacks.", "The gap in r²SCAN+rVV10 is typically 20 to 30% too narrow, by our tests."], "structure": {"cell": {"a": 10.829, "b": 10.831, "c": 6.663}, "sites": [["Ba", "4a", 0, 0, 0], ["Hg", "4b", 0.25, 0.1749, 0.45], ["Sn", "4b", 0.25, 0.2875, 0.9853], ["S", "4b", 0.25, 0.0959, 0.7913], ["S", "4b", 0.25, 0.4477, 0.747], ["S", "8c", 0.079, 0.2658, 0.2151]], "relaxed_in": "r²SCAN+rVV10", "starting_structure": "a calculated one from the Materials Project"}, "values": {"electron_mass_mₑ": 0.35, "electron_masses_by_direction_mₑ": {"along c": 0.23, "along a": 0.45, "along b": 0.52}, "electron_density_of_states_mass_mₑ": 0.36, "effective_density_of_conduction_states_at_300_K_per_cm3": 5.4e+18, "conduction_bottom_at": "Γ", "distance_to_the_next_conduction_band_eV": 0.48, "hole_mass_mₑ": 1.1, "hole_masses_by_direction_mₑ": {"along b": 0.86, "along a": 1.1, "along c": 1.4}, "hole_density_of_states_mass_mₑ": 1.9, "effective_density_of_valence_states_at_300_K_per_cm3": 6.6e+19, "valence_top_at": "zone-boundary point k = (0, 1, 0)", "distance_to_the_next_valence_band_eV": 0.0}, "ground_state": {"method": "r²SCAN+rVV10", "program": "dft", "energy_above_hull_meV_per_atom": 4, "magnetic_order": "none"}, "notes_on_the_results": {"notes": ["The valence band comes within 0.02 eV of its top at Γ too."]}, "run_times": {"this_property": ["r²SCAN+rVV10 single point with band energies, 6 runs (14 atoms, 32 k-points): from 9 s (bands at 32 k-points) to 42 s (bands at 320 k-points) on 16 vCPUs (AMD EPYC), summing to 2.8 min.", "BoltzTraP2, band interpolation and Boltzmann transport (14 atoms, 6 bands, 568 irreducible k-points): 15 s on 4 vCPUs (AMD EPYC).", "Together these used 45 vCPU-minutes."]}}